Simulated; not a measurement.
{"formula": "Ca3Ag4Bi4", "space_group": "Immm", "property": "Bader charges", "method": {"name": "r²SCAN+rVV10, with Bader's analysis of the density", "program": "our DFT code", "known_error": "In our tests on over 100 crystals, our DFT code's and VASP's mean charges of an element differed by 0.01 e in the median, and by about 0.3 e at most, in perchlorates, where our DFT code's match a calculation with all the electrons."}, "notes": ["Sites are numbered by element in the order of the structure's list, and are given only where an element's atoms differ by 0.05 e or more.", "A Bader charge is not an oxidation state: in a salt it's usually smaller, and in an alloy it also counts how the atoms share the space.", "Our own script averages the atoms' charges, and gives any maximum of the density on a bond between two like atoms of a non-metal or metalloid to those atoms.", "Electrons between the atoms, as in an electride, count as an atom's unless the density has a maximum there.", "The values leave out spin–orbit coupling."], "values": {"mean_charges_e": {"Ca": 1.41, "Ag": -0.27, "Bi": -0.78}, "charges_of_unlike_sites_e": {"Bi1": -1.03, "Bi2": -0.54}, "mean_basin_volumes_Å3": {"Ca": 15.8, "Ag": 23.2, "Bi": 36.8}}, "structure": {"cell": {"a": 4.772, "b": 7.628, "c": 15.781}, "sites": [["Ca", "2a", 0, 0, 0], ["Ca", "4j", 0.5, 0, 0.3727], ["Ag", "8l", 0, 0.3045, 0.3263], ["Bi", "4h", 0, 0.2067, 0.5], ["Bi", "4i", 0, 0, 0.217]], "relaxed_in": "r²SCAN+rVV10", "starting_structure": "a calculated one from the Alexandria database"}, "ground_state": {"method": "r²SCAN+rVV10", "program": "our DFT code", "energy_above_hull_meV_per_atom": 59, "magnetic_order": "none"}, "run_times": {"this_property": ["Our DFT code, r²SCAN+rVV10 single point with Bader charges (11 atoms, 384 k-points): 18 s on 16 vCPUs (AMD EPYC)."]}}